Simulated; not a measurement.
{"formula": "Ta6Mo5Ir", "space_group": "Immm", "property": "electric field gradients and quadrupole couplings", "method": {"name": "r²SCAN", "program": "dft", "known_error": "These runs use's own PAW data, which differ from the ground state's."}, "notes": ["The gradients are for atoms at rest. Vzz is the tensor's principal value of largest size. A coupling is the size of eQVzz/h, for the isotope's tabulated quadrupole moment Q (Stone, IAEA, INDC(NDS)-0833, 2021). A site's number counts its element's sites in the structure's order.", "Spin–orbit coupling is left out, which can move the gradients at and beside Ta and Ir. In our tests it moved some heavy elements' by next to nothing, and Bi's in Bi₂Se₃ by over half."], "caution": "Some of these results are doubtful; see the notes after them.", "structure": {"cell": {"a": 4.539, "b": 6.407, "c": 13.626}, "sites": [["Ta", "4g", 0, 0.2472, 0], ["Ta", "8l", 0, 0.2515, 0.3326], ["Mo", "2b", 0, 0.5, 0.5], ["Mo", "4i", 0, 0, 0.1668], ["Mo", "4j", 0.5, 0, 0.3357], ["Ir", "2c", 0.5, 0.5, 0]], "relaxed_in": "r²SCAN", "starting_structure": "a calculated one from the Alexandria database"}, "values": {"sites": {"Ta1": {"Vzz_1e21_V_per_m2": 0.7, "asymmetry": 0.5, "isotope": "181Ta", "quadrupole_coupling_size_MHz": 53.8, "highest_NQR_line_MHz": 11.2}, "Ta2": {"Vzz_1e21_V_per_m2": 0.74, "asymmetry": 0.51, "isotope": "181Ta", "quadrupole_coupling_size_MHz": 56.8, "highest_NQR_line_MHz": 11.8}, "Mo1": {"Vzz_1e21_V_per_m2": 9.41, "asymmetry": 0.15, "isotope": "95Mo", "quadrupole_coupling_size_MHz": 5.01, "highest_NQR_line_MHz": 1.5}, "Mo2": {"Vzz_1e21_V_per_m2": null}, "Mo3": {"Vzz_1e21_V_per_m2": -5.05, "asymmetry": 0.03, "isotope": "95Mo", "quadrupole_coupling_size_MHz": 2.69, "highest_NQR_line_MHz": 0.806}, "Ir": {"Vzz_1e21_V_per_m2": 2.68, "asymmetry": 0.03, "Vzz_axis": "along b", "isotope": "191Ir", "quadrupole_coupling_size_MHz": 52.8, "highest_NQR_line_MHz": 26.4}}}, "ground_state": {"method": "r²SCAN", "program": "dft", "energy_above_hull_meV_per_atom": 0, "magnetic_order": "none"}, "notes_on_the_results": {"notes": ["In 10²¹ V/m², Vzz comes out as −0.21 (asymmetry 0.83) at Mo2. That isn't given as a value, since it changes much with the k-points.", "At Ir, a coarser mesh of k-points changes the gradient by 7%.", "By Löwdin's projections in the DFT code, Ir's d orbitals hold 7.82 electrons, and dxy + dx²−y² − (dxz + dyz)/2 − dz² is +0.02, with z along the axis of Vzz. These counts move charge from anions to cations, so they compare only between sites with like neighbours, and to about 0.03 electron. A positive imbalance makes Vzz more positive, but uneven p orbitals, which aren't counted, often outweigh it.", "The gradient at Ir is less sure than the known error says.", "At Ta1, Ta2, Mo1 and Mo3, a coarser mesh of k-points may change the gradient by up to a quarter, or by 0.04 × 10²¹ V/m² where it is small.", "Where the asymmetry is near 1, Vzz's sign and axis say little."]}, "run_times": {"this_property": ["r²SCAN single point with electric field gradients (12 atoms, 960 k-points): 1.9 min on 4 vCPUs (Intel Xeon).", "r²SCAN single point with electric field gradients on a coarser k-mesh as a check (12 atoms, 480 k-points): 40 s on 4 vCPUs (Intel Xeon).", "r²SCAN single point (12 atoms, 480 k-points): 16 s on 16 vCPUs (Intel Xeon).", "Together these used 15 vCPU-minutes."]}}